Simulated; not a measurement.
{"material": "amorphous SiO₂/largely crystalline HfO₂ with an oxide layer of 50% In and 50% La, at 10.9×10¹⁴ cations/cm²", "family": "thinner and thicker dipole layers between amorphous silica and largely crystalline hafnia", "design": {"dopant": "In", "codopant": "La", "share": 50, "cations": 12}, "added_cations_1e14_per_cm2": {"In": 5.44, "La": 5.44}, "method": "Learned potentials made this structure. NEP89 quenched the two films, and PET-MAD relaxed them, and then, with every mass set to 25 u, melted the middle of the stack at 5000 K, held it at 3200 K for 4.5 ps, cooled it to 1400 K in 9 ps and then to 100 K, and relaxed it. r²SCAN at 500 eV (PAW, Γ point, dipole correction) then relaxed it for up to 12 steps, towards 0.12 eV/Å. Atoms tagged 0 stayed where the potentials put them, and those tagged 2 moved as one body. The undoped stacks' and crystalline oxides' values were calculated beforehand in the DFT code, with the same PAW files. A threshold shift is the vacuum step of a blank, which is the same stack with a layer of HfO₂, less this stack's. The blank's layer has as many cations as this one. What HSE06 adds to the blank is taken from a blank with eight. No cell was tested for whether bonds still join the silica to the hafnia.", "check_against_measurements": "At this dose the method failed its check. With La, Al and Y, mean shifts from the blank were 0.37 V off, where predicting no shift gives 0.29, though the three came out in the measured order. From the stack with no layer, which wasn't the check's zero, they were 0.20 V off. The measured values were interpolated or scaled from other doses, and the other elements and quantities are unchecked at this one. No measured shift was compared for In. Measured with La alone, in other stacks: −55 mV for each 10¹⁴/cm² (Suarez-Segovia et al., IEEE Electron Device Letters), and −0.35 V from a cap of unknown dose (Sato et al., VLSI Symposium 2008).", "limits": "There is no silicon channel, gate metal or fixed charge, and the layer was put at the interface by hand. The potentials have no explicit long-range electrostatics. PET-MAD's energies favour large dipoles more than r²SCAN's do, so it probably exaggerates differences between layers. The slab's free faces can set its gap. The melt's height is fixed by an assumed volume for each oxide, which the added thickness mostly repeats.", "note": "This is one small glass. Its step scatters from glass to glass by 0.6 to 1.2 V, depending on the layer, so only the mean of many is a prediction. A state's shares are as the DFT code divides it among the atoms, and another division would give other shares.", "zero_of_the_shifts": "The blank only adds HfO₂ to HfO₂, which should shift nothing, yet its vacuum step lies 0.41 ± 0.05 V from that of the stack with no layer, for an unknown cause. So the zero of these shifts is unsure by about that much, and those from the blank were mostly more negative than the measured ones.", "threshold_shift_of_all_cells_V": {"mean": -0.712, "standard_error": 0.066, "cells": 126, "mean_from_the_stack_with_no_layer": -0.309}, "r2SCAN": {"vacuum_step_hafnia_less_silica_eV": -0.885, "slab_gap_eV": 3.283, "highest_filled_state_shares": {"O": 0.94, "Si": 0.01, "Hf": 0.01, "In": 0.01, "La": 0.03}, "lowest_empty_state_shares": {"O": 0.55, "Si": 0.04, "Hf": 0.03, "In": 0.33, "La": 0.04}, "threshold_shift_V": -0.891, "largest_force_left_eV_per_angstrom": 0.535, "dopants": {"In": {"effective_coordination_number": 5.0, "oxygen_bond_angstrom": 2.153, "share_of_its_oxygens_on_Si": 0.31, "share_of_its_oxygens_on_Hf": 0.59}, "La": {"effective_coordination_number": 5.52, "oxygen_bond_angstrom": 2.425, "share_of_its_oxygens_on_Si": 0.45, "share_of_its_oxygens_on_Hf": 0.45}}, "Si_O_Si_bridges": 41, "oxygens_on_one_Si": 14, "O_O_bonds": 0}, "structure_from_the_learned_potentials": {"cell_angstrom": [10.5, 10.5, 31.0], "elements": "O Si O Si O O O O O O Si O Si O O O O Si O Si O O O Si O O Si O O O O Si Si Si O O Si O Si O O O O O O O Si Si Si O Si O Si Si O Si O O O O Si O Si Si O O O O O O Si O O Hf O O O O O O O Hf O O Hf O O Hf Hf Hf Hf O O O O O Hf O O O O O Hf O Hf Hf Hf O Hf O Hf Hf O O O Hf O Hf Hf O O O O Hf O O O O O O Hf O O Hf O O Hf O O Hf Hf O O O In La La In La O O O O La O O In O O La O O O O La O O O In O O In O In", "tags": "100011000101101101011011100110011111000111001110001001111000010000000100112112122211122211122211212112212121122112112112212212222112221121122211111111111111111111111111111111", "positions_angstrom": [[0.726, 4.886, 12.367], [8.499, 0.38, 6.675], [6.005, 5.307, 8.268], [9.253, 5.872, 7.21], [7.792, 7.96, 12.935], [7.102, 3.522, 9.926], [2.183, 1.842, 8.456], [8.112, 10.235, 8.118], [0.698, 2.908, 6.536], [5.881, 9.16, 9.697], [9.8, 2.844, 7.383], [8.378, 6.173, 11.081], [0.996, 1.866, 9.578], [5.594, 0.103, 7.649], [4.599, 5.512, 12.97], [8.985, 2.118, 11.249], [1.512, 9.627, 8.125], [7.25, 1.243, 13.448], [10.091, 1.973, 8.719], [9.221, 7.176, 10.095], [1.158, 3.304, 10.336], [7.318, 10.379, 5.663], [6.823, 1.008, 9.943], [4.324, 5.633, 11.403], [6.558, 2.198, 12.253], [7.854, 5.862, 6.378], [1.434, 7.113, 6.361], [4.92, 2.885, 17.536], [3.016, 8.603, 10.022], [1.994, 0.681, 6.096], [9.397, 4.352, 7.749], [3.983, 3.35, 16.257], [1.888, 4.057, 11.565], [0.712, 6.502, 12.081], [0.293, 6.944, 10.557], [6.053, 0.926, 14.46], [5.011, 2.874, 6.46], [5.503, 6.865, 6.16], [4.252, 7.87, 6.168], [8.825, 8.692, 10.626], [10.138, 9.581, 12.789], [1.109, 0.701, 10.703], [9.069, 6.907, 8.474], [4.816, 9.271, 5.452], [2.722, 5.39, 11.102], [4.861, 7.093, 10.912], [8.381, 6.446, 12.718], [2.5, 8.381, 8.516], [2.096, 2.129, 6.852], [8.59, 2.023, 6.653], [4.652, 8.685, 10.652], [5.71, 4.23, 5.879], [5.738, 3.947, 9.144], [8.654, 9.171, 12.221], [7.819, 5.261, 13.588], [7.45, 2.225, 10.828], [1.822, 7.542, 12.676], [1.685, 7.072, 7.98], [0.053, 6.23, 6.242], [9.991, 10.393, 6.369], [1.025, 9.971, 6.594], [4.807, 4.407, 10.389], [6.66, 10.376, 8.831], [6.28, 5.552, 6.666], [3.852, 8.416, 7.635], [5.303, 1.534, 5.578], [3.381, 3.003, 6.426], [5.571, 2.79, 8.005], [1.128, 8.597, 5.766], [2.466, 2.927, 12.542], [5.718, 0.02, 6.026], [2.946, 6.941, 5.675], [9.799, 2.679, 19.751], [6.691, 6.57, 17.99], [6.388, 9.223, 23.728], [4.785, 6.172, 18.322], [3.243, 4.761, 16.525], [6.385, 3.976, 23.729], [2.539, 5.51, 19.712], [8.138, 3.65, 25.54], [8.137, 8.902, 25.541], [4.636, 5.091, 24.023], [1.224, 5.358, 21.862], [1.098, 0.16, 21.893], [8.182, 4.029, 20.336], [9.886, 9.224, 23.725], [1.144, 1.208, 25.488], [8.136, 10.339, 24.015], [1.034, 4.124, 20.076], [2.752, 1.512, 21.415], [6.299, 6.707, 21.426], [9.89, 1.25, 23.534], [4.638, 1.208, 25.487], [2.884, 3.978, 23.73], [0.923, 7.631, 18.169], [1.082, 2.674, 21.562], [4.638, 10.338, 24.016], [2.487, 2.676, 19.413], [1.135, 3.648, 25.548], [4.785, 0.042, 18.139], [4.779, 0.026, 21.798], [6.387, 6.501, 23.538], [2.886, 7.754, 25.12], [8.143, 7.83, 21.437], [2.886, 2.501, 25.115], [9.917, 6.167, 17.783], [9.887, 2.504, 25.116], [0.497, 4.368, 17.959], [1.269, 9.236, 19.44], [1.132, 8.901, 25.542], [1.137, 5.089, 24.022], [9.897, 1.26, 21.418], [8.112, 5.128, 17.567], [2.889, 1.254, 23.528], [6.645, 0.12, 19.832], [2.846, 6.782, 21.327], [4.632, 3.648, 25.544], [8.092, 9.157, 20.002], [4.677, 9.41, 20.072], [9.89, 3.973, 23.729], [8.13, 1.211, 25.485], [9.803, 5.387, 19.937], [1.143, 6.461, 25.492], [1.135, 10.34, 24.014], [8.176, 0.04, 21.838], [2.891, 6.504, 23.535], [2.885, 9.229, 23.733], [9.886, 6.5, 23.538], [8.139, 6.46, 25.493], [10.158, 6.615, 15.919], [6.411, 1.483, 21.432], [6.385, 1.251, 23.529], [4.638, 8.898, 25.541], [6.388, 7.752, 25.12], [2.842, 0.071, 19.962], [8.182, 2.584, 21.75], [9.887, 7.756, 25.117], [8.004, 5.272, 21.939], [4.588, 7.91, 21.554], [6.385, 2.503, 25.113], [8.139, 5.09, 24.02], [4.637, 6.458, 25.497], [6.66, 2.759, 19.721], [1.101, 7.937, 21.072], [4.363, 5.948, 14.959], [10.278, 2.131, 17.544], [4.01, 1.424, 13.509], [1.987, 9.545, 11.843], [0.866, 8.127, 14.896], [8.52, 2.006, 14.142], [6.725, 5.471, 19.813], [8.11, 1.976, 17.136], [6.174, 6.187, 16.026], [4.591, 4.142, 19.627], [3.139, 8.148, 19.451], [6.249, 8.083, 19.613], [3.041, 1.117, 17.936], [9.961, 6.824, 13.1], [4.954, 3.612, 14.978], [0.002, 1.591, 12.785], [8.519, 7.725, 18.462], [4.566, 2.481, 21.362], [4.213, 9.701, 11.84], [1.195, 0.156, 17.812], [7.332, 4.09, 15.394], [2.913, 7.308, 15.713], [2.983, 2.074, 16.015], [9.877, 10.174, 19.83], [2.856, 6.648, 17.759], [2.014, 0.156, 13.592], [7.751, 10.464, 12.552], [9.942, 6.733, 21.52], [4.629, 5.413, 21.77], [6.39, 1.376, 18.005]]}, "structure_after_r2SCAN": {"cell_angstrom": [10.5, 10.5, 31.0], "elements": "O Si O Si O O O O O O Si O Si O O O O Si O Si O O O Si O O Si O O O O Si Si Si O O Si O Si O O O O O O O Si Si Si O Si O Si Si O Si O O O O Si O Si Si O O O O O O Si O O Hf O O O O O O O Hf O O Hf O O Hf Hf Hf Hf O O O O O Hf O O O O O Hf O Hf Hf Hf O Hf O Hf Hf O O O Hf O Hf Hf O O O O Hf O O O O O O Hf O O Hf O O Hf O O Hf Hf O O O In La La In La O O O O La O O In O O La O O O O La O O O In O O In O In", "tags": "100011000101101101011011100110011111000111001110001001111000010000000100112112122211122211122211212112212121122112112112212212222112221121122211111111111111111111111111111111", "positions_angstrom": [[0.745, 4.941, 12.214], [8.499, 0.38, 6.675], [6.005, 5.307, 8.268], [9.253, 5.872, 7.21], [7.74, 8.006, 12.816], [7.1, 3.541, 9.943], [2.183, 1.842, 8.456], [8.112, 10.235, 8.118], [0.698, 2.908, 6.536], [5.887, 9.152, 9.676], [9.8, 2.844, 7.383], [8.369, 6.228, 10.991], [0.978, 1.889, 9.551], [5.594, 0.103, 7.649], [4.352, 5.489, 12.815], [9.002, 2.098, 11.286], [1.512, 9.627, 8.125], [7.19, 1.181, 13.435], [10.091, 1.973, 8.719], [9.186, 7.263, 10.047], [1.032, 3.423, 10.1], [7.318, 10.379, 5.663], [6.793, 1.038, 9.941], [4.226, 5.605, 11.225], [6.61, 2.293, 12.291], [7.854, 5.862, 6.378], [1.434, 7.113, 6.361], [3.26, 2.88, 16.839], [3.015, 8.586, 10.019], [1.994, 0.681, 6.096], [9.397, 4.352, 7.749], [2.632, 3.418, 15.369], [1.829, 4.143, 11.288], [0.632, 6.548, 12.042], [0.262, 7.132, 10.552], [5.865, 0.958, 14.304], [5.011, 2.874, 6.46], [5.503, 6.865, 6.16], [4.252, 7.87, 6.168], [8.725, 8.778, 10.497], [9.986, 9.649, 12.694], [1.133, 0.739, 10.67], [9.069, 6.907, 8.474], [4.816, 9.271, 5.452], [2.673, 5.452, 10.788], [4.888, 7.016, 10.764], [8.292, 6.477, 12.627], [2.5, 8.381, 8.516], [2.096, 2.129, 6.852], [8.59, 2.023, 6.653], [4.671, 8.622, 10.607], [5.71, 4.23, 5.879], [5.738, 3.947, 9.144], [8.522, 9.246, 12.074], [7.584, 5.258, 13.313], [7.492, 2.244, 10.832], [1.849, 7.491, 12.596], [1.685, 7.072, 7.98], [0.053, 6.23, 6.242], [9.991, 10.393, 6.369], [1.025, 9.971, 6.594], [4.742, 4.303, 10.362], [6.66, 10.376, 8.831], [6.28, 5.552, 6.666], [3.852, 8.416, 7.635], [5.303, 1.534, 5.578], [3.381, 3.003, 6.426], [5.571, 2.79, 8.005], [1.128, 8.597, 5.766], [2.438, 2.967, 12.163], [5.718, 0.02, 6.026], [2.946, 6.941, 5.675], [8.492, 2.796, 18.907], [5.397, 6.763, 17.266], [5.056, 9.258, 22.868], [3.506, 6.182, 17.531], [2.167, 4.969, 15.37], [5.054, 4.012, 22.869], [1.207, 5.588, 18.918], [6.807, 3.686, 24.68], [6.806, 8.937, 24.681], [3.304, 5.126, 23.163], [-0.101, 5.41, 21.024], [-0.211, 0.191, 20.947], [6.844, 4.096, 19.468], [8.555, 9.26, 22.865], [-0.187, 1.243, 24.628], [6.805, 10.374, 23.155], [-0.31, 4.187, 19.277], [1.405, 1.621, 20.569], [4.973, 6.79, 20.61], [8.558, 1.285, 22.674], [3.307, 1.243, 24.627], [1.552, 4.013, 22.87], [-0.4, 7.8, 17.482], [-0.294, 2.737, 20.793], [3.306, 10.373, 23.156], [1.119, 2.76, 18.675], [-0.197, 3.683, 24.688], [3.472, 0.112, 17.221], [3.469, 0.083, 20.94], [5.055, 6.536, 22.678], [1.555, 7.789, 24.259], [6.784, 7.922, 20.643], [1.554, 2.536, 24.255], [8.606, 6.346, 17.055], [8.556, 2.539, 24.256], [-0.76, 4.558, 17.13], [-0.054, 9.399, 18.782], [-0.199, 8.936, 24.682], [-0.195, 5.124, 23.162], [8.556, 1.374, 20.547], [6.809, 5.327, 16.786], [1.558, 1.29, 22.668], [5.312, 0.238, 18.954], [1.543, 6.865, 20.534], [3.301, 3.684, 24.683], [6.756, 9.3, 19.229], [3.357, 9.508, 19.224], [8.558, 4.008, 22.869], [6.798, 1.246, 24.625], [8.468, 5.471, 19.128], [-0.189, 6.496, 24.632], [-0.196, 10.376, 23.154], [6.835, 0.106, 20.99], [1.56, 6.539, 22.675], [1.554, 9.264, 22.873], [8.555, 6.535, 22.678], [6.807, 6.495, 24.633], [8.778, 7.05, 15.304], [5.071, 1.561, 20.571], [5.053, 1.286, 22.669], [3.306, 8.933, 24.681], [5.056, 7.787, 24.26], [1.562, 0.205, 19.08], [6.853, 2.642, 20.884], [8.556, 7.792, 24.257], [6.69, 5.319, 21.096], [3.291, 7.995, 20.746], [5.053, 2.538, 24.253], [6.807, 5.125, 23.16], [3.305, 6.493, 24.637], [5.282, 2.856, 18.9], [-0.234, 8.007, 20.319], [3.154, 6.542, 14.301], [8.933, 2.346, 16.533], [4.047, 1.379, 12.853], [1.917, 9.492, 11.769], [-0.292, 8.652, 14.966], [8.545, 1.627, 14.237], [5.415, 5.567, 19.018], [6.698, 2.413, 16.413], [4.975, 6.626, 15.304], [3.274, 4.206, 18.856], [1.805, 8.24, 18.741], [4.919, 8.202, 18.797], [1.706, 1.228, 17.068], [9.882, 6.786, 13.036], [3.913, 3.135, 14.419], [0.185, 1.72, 12.829], [7.233, 7.862, 17.777], [3.226, 2.55, 20.582], [4.247, 9.567, 11.837], [-0.08, 0.123, 16.889], [6.001, 4.485, 14.671], [1.775, 7.722, 15.359], [1.309, 2.424, 15.252], [8.537, 10.309, 18.991], [1.556, 6.698, 17.118], [2.029, 0.287, 13.326], [7.513, 10.443, 12.421], [8.581, 6.827, 20.679], [3.284, 5.489, 20.94], [5.02, 1.51, 17.044]]}, "run_times": ["melt and quench of 2 cells with the learned potential PET-MAD, 64 runs (174 atoms): 2,218 to 4,965 s each on 4 vCPUs (AMD EPYC, Intel Xeon).", "r²SCAN relaxation, 128 runs (174 atoms): 149 to 1,180 s each on 16 vCPUs (AMD EPYC, Intel Xeon).", "HSE06 single point, 4 runs (174 atoms): 470 to 795 s each on 16 vCPUs (AMD EPYC, Intel Xeon)."]}